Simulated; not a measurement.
{"formula": "Ba2MgSi2O7", "space_group": "C2/c", "property": "Seebeck coefficient against doping and temperature", "of": {"carriers": "electrons"}, "method": {"name": "Boltzmann equation at a constant relaxation time, on r²SCAN's bands with spin–orbit coupling", "program": "The DFT code and BoltzTraP2 26.3.1", "known_error": "In our only tests with gaps over 1 eV in r²SCAN, on three oxides and TiCoSb, whose gaps reach 2.2 eV, it fell short of all 14 measured coefficients, typically by a third."}, "notes": ["BoltzTraP2 interpolated the bands from 133 k-points that symmetry leaves distinct, and misses further points near the edges by about 2 meV.", "Each mass is that of one parabolic band with as many electrons and the same conductivity or Seebeck coefficient.", "The values without an axis are for grains of all orientations side by side. In so low a symmetry the axes are the conductivity's principal ones, which are found anew at each doping and temperature.", "While one sign of carrier conducts, the coefficient depends on how the relaxation time changes with energy, and not on its length. The second set of values has scattering in proportion to the density of states, which in doped crystals missed measurements by more, nearly always falling short, and sometimes had the wrong sign.", "The highest power factor is sought among the dopings of 10¹⁷ to 10²¹ per cm³ that give the coefficient the carriers' own sign, and leave the Fermi level within 0.5 eV of the gap.", "Doping only moves the Fermi level in the static crystal's bands, which is crude at 10²¹ per cm³. Phonon drag and polarons are left out, and whether the crystal can be so doped or so heated isn't calculated.", "The remaining notes are on the crystal's structure and ground state.", "The gap in r²SCAN is typically 20 to 30% too narrow, by our tests."], "caution": "Some of these results are doubtful; see the notes after them.", "structure": {"cell": {"a": 8.429, "b": 10.739, "c": 8.463, "beta": 110.77}, "sites": [["Ba", "8f", 0.2264, 0.0437, 0.4742], ["Mg", "4e", 0, 0.7417, 0.25], ["Si", "8f", 0.1145, 0.2835, 0.1367], ["O", "4e", 0, 0.3343, 0.25], ["O", "8f", 0.0291, 0.3523, 0.9551], ["O", "8f", 0.1105, 0.1337, 0.132], ["O", "8f", 0.1983, 0.1567, 0.7673]], "relaxed_in": "r²SCAN", "starting_structure": "a calculated one from the Materials Project"}, "values": {"net_doping_per_cm3": [1e+18, 1e+19, 1e+20, 1e+21], "seebeck_coefficient_microvolt_per_K": {"300 K": [-395, -205, -65, null], "600 K": [-486, -290, -118, null], "900 K": [-539, -342, -159, null]}, "seebeck_coefficient_with_scattering_by_density_of_states_microvolt_per_K": {"300 K": [-344, -161, -37, null], "600 K": [-433, -239, -75, null], "900 K": [-483, -287, -106, null]}, "seebeck_coefficient_by_axis_microvolt_per_K": {"best conducting": {"300 K": [-396, -207, -67, null], "600 K": [-489, -294, -124, null], "900 K": [-546, -350, -168, null]}, "second": {"300 K": [-395, -205, -64, null], "600 K": [-485, -290, -118, null], "900 K": [-539, -342, -159, null]}, "third": {"300 K": [-394, -204, -62, null], "600 K": [-481, -286, -112, null], "900 K": [-530, -333, -147, null]}}, "conductivity_over_relaxation_time_1e18_per_ohm_m_s": {"300 K": [0.059, 0.59, 5.4, null], "600 K": [0.056, 0.56, 5.2, null], "900 K": [0.052, 0.52, 4.8, null]}, "conductivity_over_relaxation_time_by_axis_1e18_per_ohm_m_s": {"best conducting": {"300 K": [0.067, 0.66, 6.3, null], "600 K": [0.064, 0.64, 6.1, null], "900 K": [0.061, 0.61, 5.8, null]}, "second": {"300 K": [0.057, 0.56, 5.2, null], "600 K": [0.054, 0.53, 5.0, null], "900 K": [0.05, 0.5, 4.6, null]}, "third": {"300 K": [0.054, 0.53, 4.8, null], "600 K": [0.05, 0.49, 4.5, null], "900 K": [0.045, 0.45, 4.0, null]}}, "fermi_level_above_the_conduction_band_bottom_eV": {"300 K": [-0.05, 0.02, 0.16, null], "600 K": [-0.16, -0.04, 0.14, null], "900 K": [-0.3, -0.11, 0.11, null]}, "conductivity_mass_in_electron_masses": {"300 K": [0.48, 0.48, 0.52, null], "600 K": [0.5, 0.51, 0.54, null], "900 K": [0.54, 0.54, 0.58, null]}, "seebeck_mass_in_electron_masses": {"300 K": [0.46, 0.47, 0.47, null], "600 K": [0.47, 0.47, 0.48, null], "900 K": [0.47, 0.48, 0.48, null]}, "highest_power_factor_over_relaxation_time_1e10_W_per_m_K2_s": {"300 K": 2.8, "600 K": 7.4, "900 K": 12}, "doping_at_that_power_factor_per_cm3": {"300 K": 3e+19, "600 K": 7e+19, "900 K": 1e+20}, "seebeck_coefficient_at_that_power_factor_microvolt_per_K": {"300 K": -136, "600 K": -140, "900 K": -151}, "gap_of_these_bands_eV": 5.23}, "ground_state": {"method": "r²SCAN", "program": "dft", "energy_above_hull_meV_per_atom": 0, "magnetic_order": "none"}, "notes_on_the_results": {"notes": ["The bands have a gap of 5.23 eV, against a gap of 5.23 eV without spin–orbit coupling.", "Within 0.3 eV of their bottom, the conduction bands have minima at Γ (one valley).", "A null Seebeck coefficient at one doping is where the Fermi level would lie over 0.5 eV beyond the gap, which wasn't calculated."]}, "run_times": {"this_property": ["r²SCAN+SOC single point with band energies, 3 runs (24 atoms, 30 k-points): from 33 s (bands at 39 k-points) to 68 s (bands at 92 k-points) on 16 vCPUs (AMD EPYC), summing to 2.4 min.", "BoltzTraP2, band interpolation and Boltzmann transport (24 atoms, 19 bands, 133 irreducible k-points): 7 s on 4 vCPUs (AMD EPYC).", "BoltzTraP2, band interpolation and search for valleys (24 atoms, 19 bands, 133 irreducible k-points): 3 s on 4 vCPUs (AMD EPYC).", "Together these used 38 vCPU-minutes."]}}